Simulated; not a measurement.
{"formula": "AuCr(SO4)2", "space_group": "C2/m", "property": "refractive index and optical absorption", "method": {"name": "r²SCAN+U by independent particles, moved to HSE06's gap, without excitons, local fields, phonons or spin–orbit coupling", "program": "dft", "known_error": "We have no test on magnets, and in our tests on 54 other crystals with direct gaps over 1.2 eV, it missed the refractive index measured below the gap by 3% on average."}, "notes": ["In a magnet one shift for all transitions is crude, and those within an ion's own shell, which colour many such crystals, are missing. If p, d or f levels of Au form a band edge, spin–orbit coupling mixes them, which can brighten a weak or forbidden transition, though not one that parity forbids.", "Spin–orbit coupling, which is left out, narrows the band gap by an estimated 0.26 eV, and may move the onsets by as much.", "The onsets share the error of HSE06's gap. In our tests on 44 magnetic insulators of 3d metals, HSE06 missed the measured gap, mostly an edge of absorption, by 0.7 eV on average, and was usually too wide.", "The remaining notes are on the crystal's structure and ground state.", "In our tests on oxides, the gap in r²SCAN with a U missed measured ones by 0.5 eV on average, and was about as often too wide as too narrow.", "With spin–orbit coupling a gap in r²SCAN+U is usually too narrow, so it needn't be nearer the real one than the gap without.", "r²SCAN+U can choose the wrong magnetic order, or give one to a crystal that really has none."], "structure": {"cell": {"a": 8.336, "b": 5.16, "c": 8.031, "beta": 100.57}, "sites": [["Au", "2a", 0, 0, 0], ["Cr", "2c", 0, 0, 0.5], ["S", "4i", 0.3206, 0, 0.3039], ["O", "4i", 0.2138, 0, 0.4304], ["O", "4i", 0.2352, 0, 0.127], ["O", "8j", 0.0736, 0.2673, 0.6729]], "relaxed_in": "r²SCAN+U (U = 1 eV on Cr)", "starting_structure": "a calculated one from the Alexandria database"}, "values": {"refractive_index_at_long_wavelengths": 1.75, "electronic_permittivity": 3.08, "refractive_index_at_589_nm": 1.79, "refractive_index_at_589_nm_by_polarisation": {"at 40° from a": 1.77, "at 6° from b": 1.78, "at 50° from c": 1.83}, "birefringence_at_long_wavelengths": 0.047, "birefringence_at_589_nm": 0.061, "abbe_number": 25, "onset_of_direct_absorption_at_1_per_μm_eV": 3.57, "onset_above_band_gap_eV": 0.06, "onset_of_direct_absorption_at_10_per_μm_eV": 3.65, "direct_absorption_at_589_nm_per_μm": 0, "efficiency_of_an_ideal_solar_cell_0.5_μm_thick_by_direct_absorption_percent": 1.0}, "ground_state": {"method": "r²SCAN+U", "program": "dft", "energy_above_hull_meV_per_atom": 63, "magnetic_order": "antiferromagnetic"}, "notes_on_the_results": {"notes": ["Every transition is moved up by 1.18 eV, which makes the least direct gap 3.53 eV, as in HSE06. The band gap in HSE06 is 3.50 eV, and without phonons nothing is absorbed between the two.", "The transition across r²SCAN+U's least direct gap is forbidden or nearly so: its Kane energy 2|p|²/m is under 0.01 eV. No transition at that point up to 3.0 eV higher has a mean Kane energy of 1 eV.", "The polarisations' onsets lie close together: their spread, from where one reaches 1 per μm to where all do, is 0.03 eV.", "Up to 11 eV, the mean ε₂, smoothed by 0.1 eV, has 6 peaks, of which the lowest in energy and the most prominent are 1.1 at 3.7 eV, 1.6 at 5.9 eV, 2.3 at 7.4 eV and 2.8 at 8.6 eV."]}, "run_times": {"this_property": ["HSE06 single point with band energies (24 atoms, 30 k-points, bands at 9 k-points, spin-polarised): 74 s on 16 vCPUs (AMD EPYC).", "r²SCAN+U single point with independent-particle optics (24 atoms, 128 k-points, 176 bands, k·p interpolation between the k-points, spin-polarised): 1.8 min on 16 vCPUs (AMD EPYC).", "r²SCAN+U single point with independent-particle optics (24 atoms, 128 k-points, 1 k-point for the optics, 45 empty bands, spin-polarised): 53 s on 16 vCPUs (AMD EPYC).", "Together these used 63 vCPU-minutes."]}}